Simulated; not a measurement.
{"formula": "CaFe2Cl6", "space_group": "C2/m", "property": "band gap", "method": {"name": "HSE06, without phonons or spin–orbit coupling", "program": "dft", "known_error": "In our tests on 44 magnetic insulators of 3d metals, HSE06 missed the measured gap, mostly an edge of absorption, by 0.7 eV on average, and was usually too wide."}, "notes": ["Whether the gap is direct is judged in the zone of the magnetic cell, which is twice as large as the crystal's primitive cell and folds its bands.", "Excitations within a partly filled d shell can absorb light far below this gap.", "The remaining notes are on the crystal's structure and ground state.", "r²SCAN+U+rVV10 can choose the wrong magnetic order, or give one to a crystal that really has none.", "With a U, an order of the d orbitals can distort a crystal far more than it really does."], "caution": "The crystal's structure or ground state is in some doubt; see the notes after the results.", "values": {"band_gap_eV": 3.41, "gap_type": "direct", "least_direct_gap_eV": 3.41, "sizes_of_the_largest_moments_within_atomic_spheres_μB": {"Fe": 3.63}}, "structure": {"cell": {"a": 6.492, "b": 11.108, "c": 5.892, "beta": 90.05}, "sites": [["Ca", "2a", 0, 0, 0], ["Fe", "4g", 0, 0.3325, 0], ["Cl", "4i", 0.3575, 0, 0.7621], ["Cl", "8j", 0.1764, 0.1802, 0.2387]], "relaxed_in": "r²SCAN+U+rVV10 (U = 2.5 eV on Fe)", "starting_structure": "a calculated one, made by putting other elements into a structure from the Materials Project or the Crystallography Open Database and relaxing it with the learned potential PET-OMat"}, "ground_state": {"method": "r²SCAN+U+rVV10", "program": "dft", "energy_above_hull_meV_per_atom": 29, "band_gap_eV": 2.83, "magnetic_order": "antiferromagnetic", "kind_of_order_is_decided_in_this_method": false}, "notes_on_the_results": {"notes": ["The remaining notes are on the crystal's structure and ground state.", "The crystal's relaxation began in space group P-31m with 9 atoms in the primitive cell, and didn't keep that symmetry.", "The magnetic order is undecided, since the lowest states are too close to rank with confidence.", "The gap depends on the order: in r²SCAN+U+rVV10 and on the same k-points, another state, with a net moment of 8.0 μB per formula unit, has a gap that is 0.08 eV narrower."]}, "run_times": {"this_property": ["HSE06 single point with band energies (18 atoms, 24 k-points, bands at 2 k-points, spin-polarised): 54 s on 16 vCPUs (Intel Xeon)."]}}